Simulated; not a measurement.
{"formula": "BaRh2AsP", "space_group": "I4mm", "property": "orbital make-up of the electronic states", "method": {"name": "r²SCAN, with Löwdin's projections of the states", "program": "our DFT code", "known_error": "In our tests on 61 crystals, our DFT code and VASP agreed within 0.05 eV on a centre and 1 point on a share nine times in ten, but another choice of orbitals often changes a share by 10 to 60% of itself, and typically moves a centre by 0.1 eV, or by 0.3 for an early metal's d and 0.7 for a metal's p."}, "notes": ["Our DFT code projects the states on free atoms' orbitals, made orthogonal by Löwdin's method, and our own script averages over energy, so counts and shares are approximate.", "A shell's centre is the mean energy of the middle 80% of its filled states, over all its element's atoms, and its marks are the means around their 10% and 90% points. Its count includes its share of the bonds, so a formally empty shell has one too.", "Energies are from the Fermi level, and states are counted down to −12 eV, or −17 for Ba 5p, As 4s, As 4p and P 3p. A shell may have gaps between its marks, so its centre is a mean and needn't be a level. Weight in a distant band can pull a mark far out, and the centre too.", "Densities of states are of both spins, and are converged to about 5%, except beside narrow peaks and in dips. Those at the Fermi level are averaged over about 0.1 eV, so beside a steep edge they take in its tail.", "The rest of the states lies in shells that aren't named, such as most elements' outer s, or in no orbital, as between the atoms. Most metals' empty p shells aren't projected on, so their neighbours' counts and shares take in part of that weight.", "The empty d shell of Ba is projected on for the shares, and not for the counts.", "The d shell of Ba is wide enough to take in part of the neighbours' states, so its weight at the Fermi level can be too high.", "These states are calculated without spin–orbit coupling, which would split Ba 5p."], "structure": {"cell": {"a": 3.989, "c": 12.952}, "sites": [["Ba", "2a", 0, 0, 0], ["Rh", "4b", 0, 0.5, 0.2388], ["As", "2a", 0, 0, 0.3508], ["P", "2a", 0, 0, 0.6465]], "relaxed_in": "r²SCAN", "starting_structure": "a calculated one from the Open Quantum Materials Database"}, "values": {"filled_shells": {"Ba 5p": {"electrons_per_atom": 6.0, "centre_eV": -14.21, "lower_mark_eV": -14.7, "upper_mark_eV": -13.3}, "Rh 4d": {"electrons_per_atom": 8.3, "centre_eV": -3.61, "lower_mark_eV": -5.9, "upper_mark_eV": -1.7}, "As 4s": {"electrons_per_atom": 1.7, "centre_eV": -11.92, "lower_mark_eV": -13.0, "upper_mark_eV": -7.1}, "As 4p": {"electrons_per_atom": 3.8, "centre_eV": -4.14, "lower_mark_eV": -6.0, "upper_mark_eV": -1.1}, "P 3p": {"electrons_per_atom": 3.7, "centre_eV": -4.6, "lower_mark_eV": -6.3, "upper_mark_eV": -1.4}}, "states_at_the_fermi_level_per_eV_per_atom": 0.67, "mean_states_per_eV_per_atom_in_ranges_from_the_fermi_level": {"−1.5 to 0 eV": 0.33, "−0.3 to 0 eV": 0.53, "0 to 0.3 eV": 0.73, "0 to 1.5 eV": 0.7}, "shares_at_the_fermi_level_percent": {"Rh 4d": 44, "Ba 5d": 21, "As 4p": 15, "P 3p": 10, "As 4s": 1, "the rest": 8}, "states_at_the_fermi_level_per_eV_per_atom_of_its_element": {"Ba 5d": 0.69, "Rh 4d": 0.74, "As 4s": 0.041, "As 4p": 0.51, "P 3p": 0.34}}, "ground_state": {"method": "r²SCAN", "program": "our DFT code", "energy_above_hull_meV_per_atom": 2, "magnetic_order": "none"}, "notes_on_the_results": {"notes": ["Within 1.5 eV of the Fermi level the density of states, per eV and atom and averaged over about 0.1 eV, is highest (1.05) at +0.40 eV. It stays above half of that from −0.18 to +1.18 eV. Within 1.5 eV of the Fermi level it is lowest (0.22) at −0.70 eV."]}, "run_times": {"this_property": ["Our DFT code, r²SCAN single point with density of states, 2 runs (5 atoms, 9×9×9 k-mesh, 17×17×17 k-mesh for the density of states): 19 to 20 s each on 16 vCPUs (AMD EPYC).", "Of these, the runs added for the analysis of the shells (methods run: r²SCAN) used 5.3 vCPU-minutes.", "Of these, the runs added for the analysis of the Fermi level (methods run: r²SCAN) used 5.1 vCPU-minutes.", "A calculation may also rest on runs that weren't added for it."]}}